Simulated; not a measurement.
{"formula": "Ga3AlAs4", "space_group": "P-43m", "property": "point defect", "of": {"defect": "Tm on Ga's site"}, "method": {"name": "r²SCAN supercell at one k-point, searched from several starting structures in PBEsol, corrected for its size, and set against HSE06's band edges, with the energies of the states that are stable or nearly so from a larger supercell of 96 atoms, with the 4f electrons of Tm held in the core, as many as Tm³⁺ has", "program": "VASP 6.6.1, with our DFT code for the band edges and the permittivity, and pydefect 0.10.1 for the correction", "known_error": "This sort of defect wasn't checked systematically, but donors' levels deeper than 0.1 eV were 0.4 eV from measured ones on average, and anion vacancies' 0.6 eV; any level at which the 4f shell of Tm gains or loses an electron is missing, and so is any charge that needs one; formation energies were 0.5 eV off for Schottky and Frenkel pairs, nearly all in halides, and a like calculation of neutral oxygen vacancies was 0.8 eV off; those tests had no larger supercell."}, "notes": ["The 4f electrons of Tm are held in the core, so any band edge, level or trapping that they would bring is left out.", "The remaining notes are on the crystal's structure and ground state.", "The gap in r²SCAN is typically 20 to 30% too narrow, by our tests."], "caution": "Some of these results are doubtful; see the notes after them.", "structure": {"cell": {"a": 5.671}, "sites": [["Ga", "3c", 0, 0.5, 0.5], ["Al", "1a", 0, 0, 0], ["As", "4e", 0.2498, 0.2498, 0.2498]], "relaxed_in": "r²SCAN", "starting_structure": "an ordered model of a disordered alloy, made by putting other elements into a structure from the Materials Project or the Crystallography Open Database and relaxing it with the learned potential PET-OMat"}, "values": {"host_band_gap_eV": 1.66, "stable_charges": [0], "transition_levels": [], "formation_energy_with_fermi_level_at_valence_band_top_eV": {"+1": 2.71, "0": 2.15, "-1": 4.45}, "formation_energy_with_fermi_level_in_mid_gap_eV": 2.15, "growth_for_these_energies": {"favours_the_defect": "most", "chemical_potentials_from_elements_at_0_K_eV": {"Tm": -3.58, "Ga": -0.91}, "in_equilibrium_with": ["solid AlAs from the Materials Project", "solid TmAs from the Materials Project"]}}, "ground_state": {"method": "r²SCAN", "program": "our DFT code", "energy_above_hull_meV_per_atom": 3, "magnetic_order": "none"}, "notes_on_the_results": {"notes": ["Charges from +2 to −2 were calculated, in a supercell of 48 atoms whose images lie 9.8 Å apart. There, at one mean-value k-point, away from Γ, VASP relaxed 16 defect structures with PBEsol, and then, with r²SCAN, the best at each charge that the defect held. A relaxation stops, often at its first step in the second functional, once it is predicted to gain under 4 meV more in the first or 8 meV in the second, and that gain is counted. One that runs out of steps may have up to 50 meV left. The size correction (after Kumagai and Oba) uses a static permittivity of 12.6.", "Aligned by the mean electrostatic potential, HSE06's valence-band top lies 0.18 eV below r²SCAN's, and its conduction-band bottom 0.20 eV above r²SCAN's, whose gap is 1.28 eV with the supercell's settings. Unless it is said below, a deep level stays put while those edges move, so its depth changes by that edge's shift.", "With r²SCAN, VASP also relaxed the states that are stable or nearly so in a larger supercell, of 96 atoms whose images lie 13.9 Å apart, and corrected them likewise. That changed their energies by +0.02 eV at 0. The results include those changes, while the structures and any other state's energy are the first cell's. Counting from the valence-band top, the first cell alone gave no level in the gap.", "The defect is neutral at every Fermi level, with no level in the gap.", "At a charge of 0, it has 4 As at 2.68 Å, where Ga had 4 As at 2.46 Å.", "These energies put the crystal 3 meV per atom above its competing phases of other formulas, which is within the functional's error, so it is taken as level with them, which narrows the chemical potentials' range or fixes them.", "With the Fermi level at the valence-band top, the formation energy is 3.52 eV at a charge of +2 and 6.96 eV at −2. By these runs those charges are never stable, and in a larger cell the defect may not keep them.", "At a charge of +1 and −1, where it isn't stable, the last carriers may be the band's own, which only so small a cell holds near the defect. An electron that might trap itself beside it wasn't sought. Only the nearest neighbours are listed, so longer bonds may be left out."]}, "run_times": {"this_property": ["Our DFT code, r²SCAN single point (8 atoms, 54 k-points): 5 s on 4 vCPUs (AMD EPYC).", "Our DFT code, HSE06 single point with band energies (8 atoms, 5×5×5 k-mesh, bands at 1 k-point): 34 s on 16 vCPUs (AMD EPYC).", "Our DFT code, r²SCAN single point with band energies (8 atoms, 5×5×5 k-mesh, bands at 4 k-points): 5 s on 4 vCPUs (AMD EPYC).", "Our DFT code, r²SCAN DFPT Γ-point phonons, permittivity and Born charges with their ground state (8 atoms, 128 k-points, 432-point k-mesh for the density and further k-points of its own for the field's response): 35 s on 16 vCPUs (AMD EPYC).", "pydefect, finite-size charge corrections, 19 runs: 2 to 3 s each on 4 vCPUs (AMD EPYC), summing to 40 s.", "Its runs, timed or not, include those on the perfect crystal, and any on an element, but not those behind its hull of competing phases."]}}